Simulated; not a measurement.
{"formula": "SrCaSn", "space_group": "Pnma", "property": "point defect", "of": {"defect": "interstitial Ca"}, "method": {"name": "DD-RSH-CAM supercell at one k-point, with the atoms held where r²SCAN left them after a search in PBEsol, and corrected for its size", "program": "VASP 6.6.1, with our DFT code for the band gap and the permittivities, and pydefect 0.10.1 for the correction"}, "notes": ["Charges from +2 to 0 were calculated, in a supercell of 48 atoms whose images lie 12.8 Å apart. There, at one mean-value k-point, away from Γ, VASP relaxed eight defect structures with PBEsol, and then, with r²SCAN, the best at each charge that the defect held. A relaxation stops, often at its first step in the second functional, once it is predicted to gain under 4 meV more in the first or 8 meV in the second, and that gain is counted. One that runs out of steps may have up to 50 meV left. The size correction (after Kumagai and Oba) uses a static permittivity of 22 to 23 by axis.", "Only its likeliest places were calculated, so a lower one may have been missed. Only the nearest neighbours are listed, so longer bonds may be left out.", "A shallow level's depth isn't the hybrid's own, since the model takes its mass and permittivity from the study in r²SCAN."], "caution": "Some of these results are doubtful; see the notes after them.", "structure": {"cell": {"a": 8.455, "b": 5.17, "c": 9.609}, "sites": [["Sr", "4c", 0.0211, 0.25, 0.1821], ["Ca", "4c", 0.1488, 0.25, 0.5714], ["Sn", "4c", 0.2652, 0.25, 0.8916]], "relaxed_in": "r²SCAN", "starting_structure": "a measured one from the Crystallography Open Database"}, "values": {"host_band_gap_eV": 0.61, "stable_charges": [2, 1, 0], "further_charges_may_be_stable": true, "transition_levels": [{"charges": "+2/+1", "above_valence_band_eV": 0.58, "below_conduction_band_eV": 0.03, "kind": "shallow donor"}, {"charges": "+1/0", "above_valence_band_eV": 0.61, "below_conduction_band_eV": 0.0, "kind": "shallow donor"}]}, "ground_state": {"method": "r²SCAN", "program": "our DFT code", "energy_above_hull_meV_per_atom": 0, "magnetic_order": "none"}, "notes_on_the_results": {"notes": ["VASP then ran DD-RSH-CAM on three of the defect's structures and on the perfect cell, with the atoms held. Those are the states that were stable in r²SCAN or might become so, and the hybrid hasn't tested any other charge. The valence-band top is the perfect cell's highest level, moved by r²SCAN's step from its k-point to the true top, and the gap of 0.6 eV is DD-RSH-CAM's by our DFT code. These values leave out spin–orbit coupling, which narrows the ground state's gap by 0.04 eV. DD-RSH-CAM's share of exact exchange falls from 100% at short range to 8% at long range, which is the inverse of the crystal's electronic permittivity, and is half way between at 0.4 Å.", "As the Fermi level rises through the gap, the defect's charge goes from +2 to +1, then 0. (+2/+1) is shallow: no deeper state of its electron was found, and a hydrogen-like model with a calculated band mass of 0.27 free-electron masses binds it by roughly 0.028 eV. (+1/0) is shallow: no deeper state of its electron was found, and a hydrogen-like model with a calculated band mass of 0.27 free-electron masses binds it by under 0.01 eV. No negative state was found to be stable in the gap.", "Counting from the valence-band top, the study from r²SCAN's energies, in HSE06's gap of 0.7 eV, has (+2/+1) shallow, about 0.028 eV from the conduction-band bottom by a hydrogen-like model; (+1/0) shallow, under 0.01 eV from the conduction-band bottom by a hydrogen-like model.", "At a charge of +2, it has 1 Ca at 2.93 Å, 4 Sn at 3.01 to 3.33 Å and 3 Sr at 3.20 to 3.29 Å.", "No run was made at a negative charge, since the search stops where PBEsol shows no level of the defect's own for more electrons, so such a state isn't ruled out.", "These further numbers aren't settled. Another state at a charge of +1 isn't counted, since some of the charge is in a band. If it is counted, then by DD-RSH-CAM's own states, at +2 and +1, (+2/+1) lies 0.06 eV inside the conduction band. The energy of so spread an electron depends on the cell. At its one k-point, the perfect crystal's lowest empty level lies 0.45 eV above the conduction-band bottom, and the electron gains up to 0.12 eV by exchange with itself.", "The remaining notes are on the crystal's structure and ground state.", "At its size, the gap in r²SCAN is typically 20 to 40% too narrow, by our tests, and can be under half the real one."], "on_the_method": {"known_error": "This sort of defect wasn't checked systematically, but donors' levels deeper than 0.1 eV were 0.4 eV from measured ones on average, and anion vacancies' 0.2 eV."}}, "run_times": {"this_property": ["Our DFT code, r²SCAN DFPT permittivity and Born charges with their ground state (12 atoms, 90 k-points, further k-points of its own for the field's response): 88 s on 16 vCPUs (AMD EPYC).", "Our DFT code, RPA@r²SCAN dielectric matrix at one q-point with its ground state (12 atoms, 2 k-points, 1,752 empty bands, 150 eV screening cutoff): 1.7 min on 16 vCPUs (Intel Xeon).", "Our DFT code, DD-RSH-CAM single point (12 atoms, 54 k-points): 92 s on 32 vCPUs (Intel Xeon).", "Our DFT code, DD-RSH-CAM's screened stand-in single point with band energies (12 atoms, 54 k-points, bands at 4 k-points): 1.9 min on 32 vCPUs (AMD EPYC).", "Our DFT code, r²SCAN single point, 2 runs (12 atoms): 11 s (24 k-points) and 19 s (90 k-points) on 4 vCPUs (AMD EPYC).", "Our DFT code, HSE06 single point with band energies (12 atoms, 54 k-points, bands at 4 k-points): 2.5 min on 32 vCPUs (AMD EPYC).", "Our DFT code, r²SCAN single point with band energies (12 atoms, 54 k-points, bands at 4 k-points): 13 s on 4 vCPUs (AMD EPYC).", "Our DFT code, r²SCAN DFPT Γ-point phonons, permittivity and Born charges with their ground state (12 atoms, 90 k-points, further k-points of its own for the field's response): 2.3 min on 16 vCPUs (AMD EPYC).", "pydefect, finite-size charge corrections, 10 runs: 2 to 3 s each on 4 vCPUs (AMD EPYC), summing to 24 s.", "Its runs, timed or not, include those on the perfect crystal, and the semilocal search for the defect's structures."]}}